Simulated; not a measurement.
{"formula": "AgNiF6", "space_group": "P2_1/c", "property": "magnetic ordering temperature, exchange couplings and magnons", "method": {"name": "r²SCAN+U (U = 2.4 eV on Ni) fit to collinear orders' energies, with a classical Monte Carlo", "program": "The DFT code and UppASD 6.0.2", "known_error": "On oxides and fluorides with a U it was mostly too low, and came within a quarter of the measured ordering temperature for 7 of 9 in our first test but only 1 of 11 in a second, where it gave 0.1 to 2 times the measured one, and it was far too high for a ferromagnetic iodide."}, "notes": ["These values belong to the calculated collinear order, which may well not be the real one, and another order would have others.", "The magnons are from linear spin-wave theory without anisotropy.", "The Curie–Weiss temperature is much rougher than an ordering temperature, and can have the wrong sign where couplings compete.", "A coupling's neighbours are the number of such pairs that an atom of its first site has, on average.", "With a U the couplings and magnons may still be too strong. Classical spins order too low, which can hide that in the temperature.", "The remaining notes are on the crystal's structure and ground state.", "r²SCAN+U can choose the wrong magnetic order, or give one to a crystal that really has none."], "caution": "The crystal's structure or ground state is in some doubt; see the notes after the results.", "values": {"neel_temperature_K": 294, "mean_field_temperature_K": 406, "curie_weiss_temperature_K": -135, "model_keeps_the_order": true, "magnon_bandwidth_meV": 181, "fastest_magnon_speed_km_per_s": 53, "slowest_magnon_speed_km_per_s": 36, "mean_spins_with_what_they_induce_μB": {"Ag": 1.9, "Ni": 1.1}, "chief_couplings": [{"pair": "Ag–Ni", "distance_Å": 3.63, "neighbours": 2, "spins": "parallel", "J_meV": 3.4}, {"pair": "Ag–Ni", "distance_Å": 3.63, "neighbours": 2, "spins": "parallel", "J_meV": 2.1}, {"pair": "Ag–Ni", "distance_Å": 3.77, "neighbours": 2, "spins": "opposed", "J_meV": -29.9}, {"pair": "Ag–Ni", "distance_Å": 6.14, "neighbours": 2, "spins": "opposed", "J_meV": -2.4}, {"pair": "Ag–Ni", "distance_Å": 6.5, "neighbours": 2, "spins": "opposed", "J_meV": -3.1}, {"pair": "Ni–Ni", "distance_Å": 5.18, "neighbours": 4, "spins": "opposed", "J_meV": -1.6}, {"pair": "Ni–Ni", "distance_Å": 5.29, "neighbours": 4, "spins": "opposed", "J_meV": -1.3}, {"pair": "Ni–Ni", "distance_Å": 7.26, "neighbours": 2, "spins": "parallel", "J_meV": -5.2}, {"pair": "Ag–Ag", "distance_Å": 5.29, "neighbours": 4, "spins": "opposed", "J_meV": -1.6}, {"pair": "Ag–Ag", "distance_Å": 7.26, "neighbours": 2, "spins": "parallel", "J_meV": 17.1}]}, "structure": {"cell": {"a": 4.963, "b": 5.297, "c": 9.157, "beta": 124.58}, "sites": [["Ag", "2a", 0, 0, 0], ["Ni", "2d", 0.5, 0, 0.5], ["F", "4e", 0.1233, 0.1669, 0.433], ["F", "4e", 0.2788, 0.7, 0.436], ["F", "4e", 0.3862, 0.0362, 0.2601]], "relaxed_in": "r²SCAN+U (U = 2.4 eV on Ni)", "starting_structure": "a calculated one from the Alexandria database"}, "ground_state": {"method": "r²SCAN+U", "program": "dft", "energy_above_hull_meV_per_atom": 34, "magnetic_order": "antiferromagnetic"}, "notes_on_the_results": {"notes": ["The couplings are from the energies of collinear orders, with the relaxed crystal held. 25 runs were made, in cells of up to 32 atoms, of which 1 is left out, for moments that changed their sizes or directions. The k-meshes have 45 to 96 points.", "They are fitted to E = −Σ J e·e over pairs of unit vectors, so a positive J favours parallel spins. There are 15 couplings, out to 7.3 Å, which take in those of longer bonds. Of the couplings, 5 are too small to tell from none, and taken as none. The fit has no separate term for 4 bonds within that reach, the shortest at 6.33 Å, so their couplings are either missing or taken in by others. The fit misses the energies by 1.6 meV per spin, where those energies span 88 meV per spin. So large a misfit could hide weak couplings that matter, so the results are rough. Divalent silver is like divalent copper, for which KCuF₃ came out over four times too warm, and it has hardly been tested here.", "All of one atom's couplings add up to: Ag +122, Ni +82.8 meV. In such a sum each counts as positive where it favours this order. In the model, parallel spins lie 80 meV per spin above this order, with the structure held.", "In the model this order is stable against every small turn, so no spiral, canting or other order lies lower.", "With the same couplings, quantum spins that all had one S would have mean-field and Curie–Weiss temperatures (S + 1)/S times as large as these classical ones. But the model's moments differ in size, and if the real spins do too, no such factor holds.", "The remaining notes are on the crystal's structure and ground state.", "Another structure of this formula, one built by analogy with a form of AgPdF₆, in space group P-1, lies 8 meV per atom below the crystal.", "Against the structure on which the magnetic orders were first compared, the lowest one's relaxation strains the crystal by up to 2.4% and shifts atoms by up to 0.08 Å.", "The crystal has moments on Ag, which has no U, and in our tests on such compounds the gap in r²SCAN+U was typically a third of HSE06's."]}, "run_times": {"this_property": ["r²SCAN+U single point, 25 runs (spin-polarised): from 7 s (16 atoms, 96 k-points) to 72 s (32 atoms, 48 k-points) on 16 vCPUs, summing to 13 min.", "UppASD, classical Heisenberg Monte Carlo temperature scan with the model's ground state and spin waves (4 spins and 36 couplings per cell, supercells of some thousands of spins): 24 s on 16 vCPUs (AMD EPYC).", "Together these used 3.6 vCPU-hours."]}}